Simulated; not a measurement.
{"formula": "InGaO3", "space_group": "R-3", "property": "point defect", "of": {"defect": "interstitial In"}, "method": {"name": "HSE06 supercell at one k-point, with the atoms held where r²SCAN left them after a search in PBEsol, and corrected for its size", "program": "VASP 6.6.1, with our DFT code for the band gap and the permittivities, and pydefect 0.10.1 for the correction", "known_error": "This sort of defect wasn't checked systematically, but donors' levels deeper than 0.1 eV were 0.3 eV from measured ones on average, and anion vacancies' 0.5 eV."}, "notes": ["Charges from +3 to +1 were calculated, in a supercell of 80 atoms whose images lie 10.5 Å apart. There, at one mean-value k-point, away from Γ, VASP relaxed six defect structures with PBEsol, and then, with r²SCAN, the best at each charge that the defect held. A relaxation stops, often at its first step in the second functional, once it is predicted to gain under 4 meV more in the first or 8 meV in the second, and that gain is counted. One that runs out of steps may have up to 50 meV left. The size correction (after Kumagai and Oba) uses a static permittivity of 12.1 to 16.2 by axis.", "Only its likeliest places were calculated, so a lower one may have been missed. Only the nearest neighbours are listed, so longer bonds may be left out.", "The remaining notes are on the crystal's structure and ground state.", "The gap of an oxide of Zn, Cd, In or tetravalent Sn in r²SCAN is often half the real one."], "caution": "Some of these results are doubtful; see the notes after them.", "values": {"host_band_gap_eV": 3.42, "stable_charges": [3, 2, 1, 0], "further_charges_may_be_stable": true, "transition_levels": [{"charges": "+3/+2", "above_valence_band_eV": 3.27, "below_conduction_band_eV": 0.15, "kind": "shallow donor"}, {"charges": "+2/+1", "above_valence_band_eV": 3.35, "below_conduction_band_eV": 0.07, "kind": "shallow donor"}, {"charges": "+1/0", "above_valence_band_eV": 3.4, "below_conduction_band_eV": 0.02, "kind": "shallow donor"}]}, "structure": {"cell": {"a": 5.226, "c": 14.113}, "sites": [["In", "6c", 0, 0, 0.1382], ["Ga", "6c", 0, 0, 0.3504], ["O", "18f", 0.0223, 0.3797, 0.9216]], "relaxed_in": "r²SCAN", "starting_structure": "a calculated one from the Alexandria database"}, "ground_state": {"method": "r²SCAN", "program": "our DFT code", "energy_above_hull_meV_per_atom": 44, "magnetic_order": "none"}, "notes_on_the_results": {"notes": ["VASP then ran HSE06 on two of the defect's structures and on the perfect cell, with the atoms held. Those are the states that were stable in r²SCAN or might become so, and the hybrid hasn't tested any other charge. The valence-band top is the perfect cell's highest level, moved by r²SCAN's step from its k-point to the true top, and the gap of 3.4 eV is HSE06's by our DFT code.", "As the Fermi level rises through the gap, the defect's charge goes from +3 to +2, then +1, then 0. (+3/+2) is shallow: no deeper state of its electron was found, and a hydrogen-like model with a calculated band mass of 0.22 free-electron masses binds it by roughly 0.15 eV. (+2/+1) is shallow: no deeper state of its electron was found, and a hydrogen-like model with a calculated band mass of 0.22 free-electron masses binds it by roughly 0.068 eV. (+1/0) is shallow: no supercell had that charge, and a hydrogen-like model with a calculated band mass of 0.22 free-electron masses binds it by roughly 0.017 eV. No negative state was found to be stable in the gap.", "Counting from the valence-band top, the study from r²SCAN's energies, in the same gap, has (+3/+2) shallow, about 0.15 eV from the conduction-band bottom by a hydrogen-like model; (+2/+1) shallow, about 0.068 eV from the conduction-band bottom by a hydrogen-like model; (+1/0) shallow, about 0.017 eV from the conduction-band bottom by a hydrogen-like model.", "At a charge of +3, it has 6 O at 2.12 Å and 2 Ga at 2.57 Å.", "At a charge of +2, HSE06 leaves a force of 0.9 eV/Å, net of any in the perfect cell, on an atom of a localised state that misses being stable by 0.43 eV, so that state might gain up to some tenths of an eV by relaxing.", "No run was made at a charge of 0, so a deeper state there isn't ruled out. No run was made at a negative charge, since the search stops where PBEsol shows no level of the defect's own for more electrons, so such a state isn't ruled out.", "A shallow level's depth isn't the hybrid's own, since the model takes its mass and permittivity from the study in r²SCAN. HSE06 often makes so wide a gap too narrow, by a few tenths of an eV or, in the widest, by over 2 eV, so levels may lie further from one edge or both than is given, and one just inside the true gap may be missed.", "The remaining notes are on the crystal's structure and ground state.", "The crystal lies 44 meV per atom above another structure of this formula, a measured one (COD 4031807) in space group P6_3/mmc."]}, "run_times": {"this_property": ["Our DFT code, r²SCAN single point (10 atoms, 98 k-points): 7 s on 4 vCPUs (AMD EPYC).", "Our DFT code, HSE06 single point with band energies (10 atoms, 98 k-points, bands at 3 k-points): 50 s on 16 vCPUs (AMD EPYC).", "Our DFT code, r²SCAN single point with band energies (10 atoms, 196 k-points, bands at 4 k-points): 9 s on 4 vCPUs (AMD EPYC).", "Our DFT code, r²SCAN DFPT Γ-point phonons, permittivity and Born charges with their ground state (10 atoms, 5×5×5 k-mesh, further k-points of its own for the field's response): 31 s on 16 vCPUs (AMD EPYC).", "pydefect, finite-size charge corrections, 9 runs: 2 to 3 s each on 4 vCPUs (AMD EPYC), summing to 20 s.", "Its runs, timed or not, include those on the perfect crystal, and the semilocal search for the defect's structures."]}}